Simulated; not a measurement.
{"material": "amorphous SiO₂/largely crystalline HfO₂ with an oxide layer of 75% Ga and 25% Mo", "family": "dipole layers between amorphous silica and largely crystalline hafnia", "design": {"dopant": "Mo", "codopant": "Ga", "share": 75}, "added_cations_1e14_per_cm2": {"Ga": 5.44, "Mo": 1.81}, "method": "Learned potentials made this structure. NEP89 quenched the two films, and PET-MAD relaxed them, and then, with every mass set to 25 u, melted the middle of the stack at 5000 K, held it at 3200 K for 4.5 ps, cooled it to 1400 K in 9 ps and then to 100 K, and relaxed it. r²SCAN at 500 eV (PAW, Γ point, dipole correction) then relaxed it for up to 12 steps, towards 0.12 eV/Å. Atoms tagged 0 stayed where the potentials put them, and those tagged 2 moved as one body. The undoped stacks' and crystalline oxides' values were calculated beforehand in the DFT code, with the same PAW files. A threshold shift is the vacuum step of a blank, which is the same stack with a layer of HfO₂, less this stack's.", "check_against_measurements": "This method missed its check: for six elements, differences between mean shifts were 0.32 V off, where 0.25 was allowed and predicting no change gives 0.44. That supports a large change's direction, and not its size. The other quantities are unchecked. No measured shift was compared for Ga. No measured shift was compared for Mo.", "limits": "There is no silicon channel, gate metal or fixed charge, and the layer was put at the interface by hand. The potentials have no explicit long-range electrostatics. PET-MAD's energies favour large dipoles more than r²SCAN's do, so it probably exaggerates differences between layers. The slab's free faces can set its gap. The melt's height is fixed by an assumed volume for each oxide, which the added thickness mostly repeats.", "note": "This is one small glass. Its step scatters from glass to glass by 0.6 to 1.2 V, depending on the layer, so only the mean of many is a prediction. A state's shares are as the DFT code divides it among the atoms, and another division would give other shares.", "zero_of_the_shifts": "The blank only adds HfO₂ to HfO₂, which should shift nothing, yet its vacuum step lies 0.26 ± 0.05 V from that of the stack with no layer, for an unknown cause. So the zero of these shifts is unsure by about that much, and those from the blank were mostly more negative than the measured ones.", "threshold_shift_of_all_cells_V": {"mean": 0.204, "standard_error": 0.068, "cells": 126, "mean_from_the_stack_with_no_layer": 0.467}, "r2SCAN": {"vacuum_step_hafnia_less_silica_eV": -1.225, "slab_gap_eV": 2.839, "highest_filled_state_shares": {"O": 0.96, "Si": 0.0, "Hf": 0.04, "Mo": 0.0, "Ga": 0.0}, "lowest_empty_state_shares": {"O": 0.4, "Si": 0.0, "Hf": 0.06, "Mo": 0.54, "Ga": 0.0}, "threshold_shift_V": 0.055, "largest_force_left_eV_per_angstrom": 0.637, "dopants": {"Ga": {"effective_coordination_number": 3.74, "oxygen_bond_angstrom": 1.83, "share_of_its_oxygens_on_Si": 0.26, "share_of_its_oxygens_on_Hf": 0.68}, "Mo": {"effective_coordination_number": 4.16, "oxygen_bond_angstrom": 1.804, "share_of_its_oxygens_on_Si": 0.1, "share_of_its_oxygens_on_Hf": 0.6}}, "Si_O_Si_bridges": 44, "oxygens_on_one_Si": 8, "O_O_bonds": 0}, "structure_from_the_learned_potentials": {"cell_angstrom": [10.5, 10.5, 29.0], "elements": "O O O O O Si Si O O O O O O O Si O O Si O O O Si Si Si Si O O Si O O O Si O Si O O O O O O O Si O O O Si O Si O O Si Si O O Si O Si O O Si Si O O O Si O Si O O Si O Si Hf Hf Hf Hf Hf O O O O Hf O O Hf O Hf Hf Hf O O O O Hf O Hf O O O O O O O O O O O O O O O Hf Hf O Hf O Hf O O O Hf O Hf O O O O Hf O Hf O Hf Hf Hf O O O O O O O O O Hf O O O O Mo O O Ga O Ga Mo Ga O O O O O Ga O Ga O Ga O", "tags": "11101111001111100001111010001011000001101101100001000001001011000110000121212121212221212211122211122221221121121221221211112211111121221221221111111111111111111111111", "positions_angstrom": [[4.948, 7.658, 11.165], [2.422, 7.838, 10.494], [2.088, 4.514, 10.079], [6.349, 4.383, 5.73], [7.096, 8.853, 9.41], [3.429, 7.451, 11.691], [2.512, 4.471, 11.669], [5.733, 5.222, 11.494], [3.03, 7.819, 6.082], [0.044, 4.913, 8.46], [10.17, 0.395, 9.739], [7.682, 3.56, 12.4], [9.673, 8.62, 14.367], [6.047, 3.223, 19.313], [1.802, 0.487, 11.738], [4.617, 9.996, 6.251], [5.6, 1.878, 5.736], [1.66, 4.864, 8.517], [2.139, 3.711, 7.484], [3.062, 5.929, 12.057], [7.574, 7.105, 11.287], [7.166, 2.402, 11.419], [2.461, 9.021, 9.399], [7.954, 4.515, 5.994], [6.103, 6.574, 10.77], [3.749, 8.804, 8.431], [10.024, 2.492, 7.416], [2.183, 3.877, 5.863], [6.679, 2.79, 9.892], [4.959, 3.397, 7.809], [0.745, 1.736, 11.494], [1.462, 4.376, 14.454], [3.728, 3.622, 5.434], [8.817, 10.15, 6.13], [9.662, 0.844, 5.399], [1.021, 2.878, 5.268], [1.15, 9.013, 8.429], [5.798, 1.744, 12.087], [6.25, 6.423, 9.162], [2.187, 6.271, 7.921], [1.411, 4.114, 12.833], [4.256, 2.022, 11.623], [5.723, 0.973, 8.209], [9.572, 8.412, 9.92], [2.3, 10.352, 10.31], [6.803, 7.678, 8.281], [1.872, 5.429, 5.455], [10.202, 9.527, 8.913], [5.679, 7.827, 7.112], [3.215, 1.024, 12.342], [5.149, 3.364, 6.182], [10.038, 2.383, 5.788], [9.385, 9.998, 7.632], [8.171, 4.303, 7.61], [5.798, 0.552, 6.627], [4.192, 1.994, 9.997], [9.48, 3.697, 8.358], [8.848, 3.365, 5.248], [2.914, 5.171, 14.749], [4.233, 8.568, 6.917], [8.13, 8.491, 10.653], [9.499, 3.045, 9.834], [7.244, 10.468, 6.247], [8.555, 5.945, 5.478], [9.135, 7.288, 6.197], [3.763, 3.503, 12.008], [5.398, 2.347, 8.98], [8.223, 7.359, 7.556], [0.26, 7.228, 6.375], [1.817, 6.752, 6.41], [8.934, 8.699, 5.395], [9.859, 1.676, 10.634], [0.878, 1.352, 23.316], [4.591, 4.938, 19.447], [3.473, 3.102, 22.231], [10.069, 8.52, 19.561], [8.721, 6.602, 22.208], [0.967, 3.089, 19.497], [2.357, 4.851, 21.935], [3.58, 6.567, 20.103], [7.602, 4.853, 21.923], [1.776, 3.175, 17.566], [4.844, 3.106, 23.704], [7.286, 10.096, 23.741], [6.138, 1.351, 23.327], [0.641, 8.115, 17.86], [3.474, 6.604, 22.228], [7.265, 6.672, 17.903], [8.719, 10.102, 22.207], [2.03, 3.1, 23.752], [6.097, 8.447, 17.592], [4.444, 2.785, 15.753], [0.565, 5.073, 17.746], [6.138, 4.852, 23.324], [10.088, 3.102, 23.683], [0.883, 4.85, 23.318], [2.906, 1.343, 17.884], [10.448, 1.952, 17.493], [3.497, 8.489, 18.067], [4.883, 1.358, 21.746], [4.884, 8.352, 21.744], [7.287, 6.602, 23.739], [2.029, 6.602, 23.745], [3.513, 10.113, 20.115], [7.603, 8.352, 21.92], [10.13, 1.356, 21.726], [8.97, 3.166, 20.093], [8.231, 9.465, 11.961], [10.131, 8.356, 21.728], [6.085, 6.65, 19.651], [1.478, 3.181, 15.55], [6.14, 8.35, 23.323], [0.097, 6.592, 16.44], [7.286, 3.103, 23.741], [0.882, 8.353, 23.315], [0.321, 5.433, 14.852], [3.472, 10.105, 22.227], [4.842, 10.105, 23.699], [1.604, 7.818, 15.358], [2.028, 10.103, 23.748], [2.001, 9.762, 17.615], [3.35, 4.452, 17.807], [4.586, 1.202, 19.611], [8.686, 6.708, 16.511], [10.089, 6.603, 23.682], [4.842, 6.604, 23.704], [9.691, 6.604, 20.08], [4.846, 8.3, 19.661], [3.713, 10.051, 15.966], [4.627, 4.717, 15.98], [0.955, 10.388, 15.913], [10.176, 4.743, 19.587], [8.72, 3.103, 22.208], [10.123, 1.43, 19.527], [2.355, 1.354, 21.933], [10.131, 4.85, 21.73], [8.945, 10.199, 20.065], [2.358, 8.356, 21.934], [4.881, 4.857, 21.745], [0.838, 10.294, 19.182], [10.086, 10.108, 23.681], [7.602, 1.352, 21.929], [8.279, 8.247, 18.743], [7.366, 10.061, 18.342], [9.142, 0.842, 14.364], [3.208, 8.179, 13.116], [8.35, 4.893, 18.508], [3.76, 3.073, 20.124], [8.451, 9.778, 13.786], [5.603, 0.844, 17.814], [4.447, 6.996, 15.661], [1.026, 9.289, 14.407], [5.753, 5.286, 17.586], [4.334, 1.196, 16.508], [7.541, 3.199, 18.35], [4.613, 8.557, 16.519], [1.076, 9.987, 12.767], [6.015, 10.015, 19.898], [6.957, 9.46, 14.505], [7.308, 3.081, 16.686], [8.58, 10.221, 16.796], [9.843, 0.82, 16.167], [8.448, 1.406, 11.398], [6.436, 4.643, 13.02], [8.15, 1.494, 18.659], [3.042, 7.019, 14.498], [6.022, 4.996, 14.641]]}, "structure_after_r2SCAN": {"cell_angstrom": [10.5, 10.5, 29.0], "elements": "O O O O O Si Si O O O O O O O Si O O Si O O O Si Si Si Si O O Si O O O Si O Si O O O O O O O Si O O O Si O Si O O Si Si O O Si O Si O O Si Si O O O Si O Si O O Si O Si Hf Hf Hf Hf Hf O O O O Hf O O Hf O Hf Hf Hf O O O O Hf O Hf O O O O O O O O O O O O O O O Hf Hf O Hf O Hf O O O Hf O Hf O O O O Hf O Hf O Hf Hf Hf O O O O O O O O O Hf O O O O Mo O O Ga O Ga Mo Ga O O O O O Ga O Ga O Ga O", "tags": "11101111001111100001111010001011000001101101100001000001001011000110000121212121212221212211122211122221221121121221221211112211111121221221221111111111111111111111111", "positions_angstrom": [[4.99, 7.59, 11.084], [2.435, 7.801, 10.425], [2.104, 4.542, 10.049], [6.349, 4.383, 5.73], [7.09, 8.832, 9.418], [3.469, 7.459, 11.606], [2.409, 4.545, 11.649], [5.725, 5.118, 11.389], [3.03, 7.819, 6.082], [0.044, 4.913, 8.46], [10.126, 0.362, 9.787], [7.709, 3.635, 12.409], [9.707, 8.8, 14.499], [5.277, 3.426, 18.995], [1.811, 0.527, 11.725], [4.617, 9.996, 6.251], [5.6, 1.878, 5.736], [1.66, 4.864, 8.517], [2.139, 3.711, 7.484], [3.044, 5.971, 12.045], [7.594, 7.027, 11.239], [7.176, 2.465, 11.436], [2.458, 9.021, 9.384], [7.954, 4.515, 5.994], [6.127, 6.484, 10.712], [3.749, 8.804, 8.431], [10.024, 2.492, 7.416], [2.183, 3.877, 5.863], [6.715, 2.767, 9.881], [4.959, 3.397, 7.809], [0.772, 1.782, 11.435], [1.028, 4.667, 14.248], [3.728, 3.622, 5.434], [8.817, 10.15, 6.13], [9.662, 0.844, 5.399], [1.021, 2.878, 5.268], [1.15, 9.013, 8.429], [5.775, 1.907, 12.135], [6.278, 6.379, 9.106], [2.187, 6.271, 7.921], [1.134, 4.319, 12.65], [4.228, 2.114, 11.646], [5.723, 0.973, 8.209], [9.587, 8.349, 9.862], [2.299, 10.335, 10.321], [6.803, 7.678, 8.281], [1.872, 5.429, 5.455], [10.202, 9.527, 8.913], [5.679, 7.827, 7.112], [3.238, 1.033, 12.315], [5.149, 3.364, 6.182], [10.038, 2.383, 5.788], [9.385, 9.998, 7.632], [8.171, 4.303, 7.61], [5.798, 0.552, 6.627], [4.208, 2.077, 10.022], [9.48, 3.697, 8.358], [8.848, 3.365, 5.248], [2.512, 5.372, 14.564], [4.233, 8.568, 6.917], [8.157, 8.413, 10.613], [9.487, 3.041, 9.827], [7.244, 10.468, 6.247], [8.555, 5.945, 5.478], [9.135, 7.288, 6.197], [3.588, 3.529, 12.073], [5.414, 2.358, 8.983], [8.223, 7.359, 7.556], [0.26, 7.228, 6.375], [1.817, 6.752, 6.41], [8.934, 8.699, 5.395], [9.849, 1.684, 10.639], [0.048, 1.766, 22.897], [3.934, 5.285, 19.075], [2.643, 3.516, 21.812], [9.264, 8.919, 19.131], [7.891, 7.016, 21.788], [0.192, 3.486, 19.218], [1.527, 5.265, 21.516], [2.879, 6.95, 19.697], [6.772, 5.267, 21.504], [1.142, 3.611, 17.375], [4.014, 3.52, 23.285], [6.456, 10.51, 23.322], [5.308, 1.764, 22.908], [0.096, 8.517, 17.635], [2.644, 7.018, 21.809], [6.586, 7.099, 17.282], [7.889, 10.516, 21.788], [1.2, 3.514, 23.333], [5.494, 8.93, 17.103], [4.005, 2.974, 15.245], [0.032, 5.482, 17.422], [5.308, 5.266, 22.905], [9.258, 3.516, 23.264], [0.053, 5.264, 22.899], [2.364, 1.737, 17.536], [9.847, 2.366, 17.208], [2.924, 8.861, 17.684], [4.053, 1.772, 21.326], [4.054, 8.766, 21.325], [6.457, 7.016, 23.32], [1.199, 7.016, 23.325], [2.695, 10.549, 19.589], [6.773, 8.765, 21.501], [9.3, 1.769, 21.307], [8.15, 3.633, 19.644], [8.309, 9.404, 11.892], [9.301, 8.77, 21.309], [5.33, 7.0, 19.06], [0.942, 3.497, 15.354], [5.31, 8.764, 22.904], [-0.334, 7.08, 16.072], [6.456, 3.517, 23.322], [0.052, 8.767, 22.896], [-0.06, 5.812, 14.546], [2.642, 10.519, 21.808], [4.012, 10.519, 23.28], [1.506, 8.03, 15.235], [1.198, 10.517, 23.329], [1.446, 10.23, 17.79], [2.84, 4.792, 17.378], [3.935, 1.666, 19.153], [8.218, 7.111, 16.167], [9.259, 7.017, 23.263], [4.012, 7.018, 23.285], [9.066, 7.019, 19.696], [4.201, 8.634, 19.26], [3.154, 10.318, 15.294], [4.213, 4.841, 15.663], [0.614, 10.78, 15.939], [9.471, 5.181, 19.183], [7.89, 3.517, 21.789], [9.27, 1.84, 19.149], [1.525, 1.768, 21.514], [9.301, 5.264, 21.311], [8.092, 10.59, 19.675], [1.528, 8.77, 21.515], [4.051, 5.271, 21.326], [0.033, 10.702, 19.076], [9.256, 10.522, 23.262], [6.772, 1.766, 21.51], [7.458, 8.52, 18.42], [6.65, 10.479, 17.981], [8.82, 0.932, 14.2], [3.269, 8.298, 12.965], [7.707, 5.391, 18.098], [2.932, 3.479, 19.697], [8.42, 9.745, 13.711], [4.921, 1.142, 17.35], [4.181, 7.162, 15.564], [1.217, 9.72, 14.556], [5.372, 5.275, 17.317], [3.644, 1.444, 16.043], [6.796, 3.736, 17.973], [3.947, 8.872, 16.125], [1.046, 10.117, 12.808], [5.255, 10.418, 19.521], [6.94, 9.286, 14.357], [6.894, 3.434, 16.307], [8.281, 10.492, 16.803], [9.433, 1.09, 15.969], [8.444, 1.444, 11.436], [6.403, 4.66, 12.994], [7.338, 1.949, 18.283], [2.823, 7.16, 14.283], [5.676, 5.301, 14.414]]}, "run_times": ["melt and quench of 2 cells with the learned potential PET-MAD, 64 runs (167 atoms): 2,276 to 6,122 s each on 4 vCPUs (AMD EPYC, Intel Xeon).", "r²SCAN relaxation, 128 runs (167 atoms): 87 to 890 s each on 16 vCPUs (AMD EPYC, Intel Xeon).", "HSE06 single point, 4 runs (167 atoms): 673 to 1,024 s each on 16 vCPUs (AMD EPYC, Intel Xeon)."]}